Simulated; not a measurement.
{"formula": "Li3BO3", "space_group": "P2_1/c", "property": "permittivity and refractive index", "units": {}, "notes": ["The starting structure is a measured one from the Crystallography Open Database, with 28 atoms in the primitive cell.", "A method without structure_from relaxed the crystal itself. Its time sums all of its runs on this crystal, with any search of magnetic orders. A method with structure_from starts from that ground state, whose runs its time leaves out, and so does one with relaxed_again_from, which then relaxes the crystal by its own method. Runs on elements and free atoms, which many crystals share, are mostly left out too. Machines differ, so like runs' times can differ severalfold. K-points are counted before symmetry."], "notes_on_several_methods": [{"methods": ["B3LYP", "HSE06", "HSE06+D3", "HSEsol", "PBE0", "r²SCAN0", "r²SCANh"], "note": "The force constants come from a coarser k-mesh than usual, and are corrected by the change that r²SCAN shows between the two."}], "calculated": {"the local density approximation": [{"method": "LDA", "program": "our DFT code", "structure_from": "LDA", "calculation": "the dielectric response", "qualified_as": {"refractive index": "of the electrons alone, at long wavelengths", "birefringence": "of the electrons alone, at long wavelengths; in size"}, "values": {"static permittivity": 6.62, "electronic permittivity": 2.72, "refractive index": 1.65, "birefringence": 0.0754}, "details": {"static permittivity": "a mean over directions, with 5.34 along a, 6.13 across it in the plane of a and b, and 8.38 normal to that of the calculated P2_1/c cell", "electronic permittivity": "a mean over directions, with 2.59 along a, 2.73 across it in the plane of a and b, and 2.83 normal to that of the calculated P2_1/c cell", "refractive index": "a mean over directions, with 1.61 along a, 1.65 across it in the plane of a and b, and 1.68 normal to that of the calculated P2_1/c cell"}, "vCPU_hours": 0.08, "longest_run": "Our DFT code, LDA DFPT Γ-point phonons, permittivity and Born charges with their ground state (28 atoms, 48 k-points, 48-point k-mesh for the density and further k-points of its own for the field's response): 18 s on 16 vCPUs (AMD EPYC)"}], "GGAs": [{"method": "BLYP", "program": "our DFT code", "structure_from": "BLYP", "calculation": "the dielectric response", "qualified_as": {"refractive index": "of the electrons alone, at long wavelengths", "birefringence": "of the electrons alone, at long wavelengths; in size"}, "values": {"static permittivity": 7.45, "electronic permittivity": 2.57, "refractive index": 1.6, "birefringence": 0.0828}, "details": {"static permittivity": "a mean over directions, with 5.87 along a, 6.81 across it in the plane of a and b, and 9.68 normal to that of the calculated P2_1/c cell", "electronic permittivity": "a mean over directions, with 2.43 along a, 2.59 across it in the plane of a and b, and 2.69 normal to that of the calculated P2_1/c cell", "refractive index": "a mean over directions, with 1.56 along a, 1.61 across it in the plane of a and b, and 1.64 normal to that of the calculated P2_1/c cell"}, "vCPU_hours": 0.14, "longest_run": "Our DFT code, BLYP DFPT Γ-point phonons, permittivity and Born charges with their ground state (28 atoms, 48 k-points, 48-point k-mesh for the density and further k-points of its own for the field's response): 31 s on 16 vCPUs (AMD EPYC)"}, {"method": "PBE", "program": "our DFT code", "structure_from": "PBE", "calculation": "the dielectric response", "qualified_as": {"refractive index": "of the electrons alone, at long wavelengths", "birefringence": "of the electrons alone, at long wavelengths; in size"}, "values": {"static permittivity": 7.31, "electronic permittivity": 2.63, "refractive index": 1.62, "birefringence": 0.0805}, "details": {"static permittivity": "a mean over directions, with 5.76 along a, 6.69 across it in the plane of a and b, and 9.48 normal to that of the calculated P2_1/c cell", "electronic permittivity": "a mean over directions, with 2.5 along a, 2.65 across it in the plane of a and b, and 2.75 normal to that of the calculated P2_1/c cell", "refractive index": "a mean over directions, with 1.58 along a, 1.63 across it in the plane of a and b, and 1.66 normal to that of the calculated P2_1/c cell"}, "vCPU_hours": 0.72, "longest_run": "Our DFT code, PBE DFPT Γ-point phonons, permittivity and Born charges with their ground state (28 atoms, 48 k-points): 2.7 min on 16 vCPUs (AMD EPYC)"}, {"method": "PBEsol", "program": "our DFT code", "structure_from": "PBEsol", "calculation": "the dielectric response", "qualified_as": {"refractive index": "of the electrons alone, at long wavelengths", "birefringence": "of the electrons alone, at long wavelengths; in size"}, "values": {"static permittivity": 7.03, "electronic permittivity": 2.69, "refractive index": 1.64, "birefringence": 0.0765}, "details": {"static permittivity": "a mean over directions, with 5.59 along a, 6.47 across it in the plane of a and b, and 9.01 normal to that of the calculated P2_1/c cell", "electronic permittivity": "a mean over directions, with 2.56 along a, 2.7 across it in the plane of a and b, and 2.81 normal to that of the calculated P2_1/c cell", "refractive index": "a mean over directions, with 1.6 along a, 1.64 across it in the plane of a and b, and 1.68 normal to that of the calculated P2_1/c cell"}, "vCPU_hours": 0.14, "longest_run": "Our DFT code, PBEsol DFPT Γ-point phonons, permittivity and Born charges with their ground state (28 atoms, 48 k-points, 48-point k-mesh for the density and further k-points of its own for the field's response): 32 s on 16 vCPUs (AMD EPYC)"}, {"method": "revPBE", "program": "our DFT code", "structure_from": "revPBE", "calculation": "the dielectric response", "qualified_as": {"refractive index": "of the electrons alone, at long wavelengths", "birefringence": "of the electrons alone, at long wavelengths; in size"}, "values": {"static permittivity": 7.76, "electronic permittivity": 2.59, "refractive index": 1.61, "birefringence": 0.082}, "details": {"static permittivity": "a mean over directions, with 6.07 along a, 6.99 across it in the plane of a and b, and 10.2 normal to that of the calculated P2_1/c cell", "electronic permittivity": "a mean over directions, with 2.45 along a, 2.61 across it in the plane of a and b, and 2.71 normal to that of the calculated P2_1/c cell", "refractive index": "a mean over directions, with 1.56 along a, 1.62 across it in the plane of a and b, and 1.65 normal to that of the calculated P2_1/c cell"}, "vCPU_hours": 0.15, "longest_run": "Our DFT code, revPBE DFPT Γ-point phonons, permittivity and Born charges with their ground state (28 atoms, 48 k-points, 48-point k-mesh for the density and further k-points of its own for the field's response): 34 s on 16 vCPUs (AMD EPYC)"}, {"method": "RPBE", "program": "our DFT code", "structure_from": "RPBE", "calculation": "the dielectric response", "qualified_as": {"refractive index": "of the electrons alone, at long wavelengths", "birefringence": "of the electrons alone, at long wavelengths; in size"}, "values": {"static permittivity": 7.83, "electronic permittivity": 2.58, "refractive index": 1.61, "birefringence": 0.083}, "details": {"static permittivity": "a mean over directions, with 6.1 along a, 7.03 across it in the plane of a and b, and 10.4 normal to that of the calculated P2_1/c cell", "electronic permittivity": "a mean over directions, with 2.44 along a, 2.6 across it in the plane of a and b, and 2.7 normal to that of the calculated P2_1/c cell", "refractive index": "a mean over directions, with 1.56 along a, 1.61 across it in the plane of a and b, and 1.64 normal to that of the calculated P2_1/c cell"}, "vCPU_hours": 0.29, "longest_run": "Our DFT code, RPBE DFPT Γ-point phonons, permittivity and Born charges with their ground state (28 atoms, 48 k-points, 48-point k-mesh for the density and further k-points of its own for the field's response): 65 s on 16 vCPUs (Intel Xeon)"}], "GGAs with dispersion forces": [{"method": "PBE+D3", "program": "our DFT code", "structure_from": "PBE+D3", "calculation": "the dielectric response", "qualified_as": {"refractive index": "of the electrons alone, at long wavelengths", "birefringence": "of the electrons alone, at long wavelengths; in size"}, "values": {"static permittivity": 6.82, "electronic permittivity": 2.66, "refractive index": 1.63, "birefringence": 0.0773}, "details": {"static permittivity": "a mean over directions, with 5.37 along a, 6.25 across it in the plane of a and b, and 8.85 normal to that of the calculated P2_1/c cell", "electronic permittivity": "a mean over directions, with 2.53 along a, 2.68 across it in the plane of a and b, and 2.78 normal to that of the calculated P2_1/c cell", "refractive index": "a mean over directions, with 1.59 along a, 1.64 across it in the plane of a and b, and 1.67 normal to that of the calculated P2_1/c cell"}, "vCPU_hours": 0.62, "longest_run": "Our DFT code, PBE+D3 DFPT Γ-point phonons, permittivity and Born charges with their ground state (28 atoms, 48 k-points): 2.3 min on 16 vCPUs (AMD EPYC)"}, {"method": "revPBE+D3", "program": "our DFT code", "structure_from": "revPBE+D3", "calculation": "the dielectric response", "qualified_as": {"refractive index": "of the electrons alone, at long wavelengths", "birefringence": "of the electrons alone, at long wavelengths; in size"}, "values": {"static permittivity": 6.7, "electronic permittivity": 2.65, "refractive index": 1.63, "birefringence": 0.0752}, "details": {"static permittivity": "a mean over directions, with 5.26 along a, 6.09 across it in the plane of a and b, and 8.76 normal to that of the calculated P2_1/c cell", "electronic permittivity": "a mean over directions, with 2.53 along a, 2.66 across it in the plane of a and b, and 2.77 normal to that of the calculated P2_1/c cell", "refractive index": "a mean over directions, with 1.59 along a, 1.63 across it in the plane of a and b, and 1.66 normal to that of the calculated P2_1/c cell"}, "vCPU_hours": 0.14, "longest_run": "Our DFT code, revPBE+D3 DFPT Γ-point phonons, permittivity and Born charges with their ground state (28 atoms, 48 k-points, 48-point k-mesh for the density and further k-points of its own for the field's response): 32 s on 16 vCPUs (AMD EPYC)"}], "meta-GGAs": [{"method": "r²SCAN", "program": "our DFT code", "structure_from": "r²SCAN", "calculation": "the dielectric response", "qualified_as": {"refractive index": "of the electrons alone, at long wavelengths", "birefringence": "of the electrons alone, at long wavelengths; in size"}, "values": {"static permittivity": 6.65, "electronic permittivity": 2.54, "refractive index": 1.59, "birefringence": 0.0679}, "details": {"static permittivity": "a mean over directions, with 5.3 along a, 6.13 across it in the plane of a and b, and 8.5 normal to that of the calculated P2_1/c cell", "electronic permittivity": "a mean over directions, with 2.42 along a, 2.55 across it in the plane of a and b, and 2.63 normal to that of the calculated P2_1/c cell", "refractive index": "a mean over directions, with 1.56 along a, 1.6 across it in the plane of a and b, and 1.62 normal to that of the calculated P2_1/c cell"}, "vCPU_hours": 0.16, "longest_run": "Our DFT code, r²SCAN DFPT Γ-point phonons, permittivity and Born charges with their ground state (28 atoms, 48 k-points, further k-points of its own for the field's response): 37 s on 16 vCPUs (AMD EPYC)"}, {"method": "r²SCAN", "program": "VASP 6.6.1", "structure_from": "r²SCAN", "calculation": "the dielectric response", "qualified_as": {"refractive index": "of the electrons alone, at long wavelengths", "birefringence": "of the electrons alone, at long wavelengths; in size"}, "notes": ["VASP calculated the response to a field from finite fields, and the vibrations at Γ from displacements in r²SCAN, for the crystal as our DFT code relaxed it."], "values": {"static permittivity": 6.44, "electronic permittivity": 2.54, "refractive index": 1.59, "birefringence": 0.0668}, "details": {"static permittivity": "a mean over directions, with 5.14 along a, 5.96 across it in the plane of a and b, and 8.21 normal to that of the calculated P2_1/c cell", "electronic permittivity": "a mean over directions, with 2.42 along a, 2.55 across it in the plane of a and b, and 2.63 normal to that of the calculated P2_1/c cell", "refractive index": "a mean over directions, with 1.56 along a, 1.6 across it in the plane of a and b, and 1.62 normal to that of the calculated P2_1/c cell"}}, {"method": "r²SCAN", "program": "our DFT code", "structure_from": "r²SCAN+rVV10", "calculation": "the dielectric response", "qualified_as": {"refractive index": "of the electrons alone, at long wavelengths", "birefringence": "of the electrons alone, at long wavelengths; in size"}, "values": {"electronic permittivity": 2.54, "refractive index": 1.59, "birefringence": 0.0673}, "details": {"electronic permittivity": "a mean over directions, with 2.43 along a, 2.56 across it in the plane of a and b, and 2.64 normal to that of the calculated P2_1/c cell", "refractive index": "a mean over directions, with 1.56 along a, 1.6 across it in the plane of a and b, and 1.63 normal to that of the calculated P2_1/c cell"}, "vCPU_hours": 1.3, "longest_run": "Our DFT code, r²SCAN+rVV10 finite-difference Γ-point phonons with their ground state (28 atoms, 48 k-points): 4.2 min on 16 vCPUs (AMD EPYC)", "time_is_shared_with": ["r²SCAN+rVV10"]}, {"method": "r²SCAN", "program": "our DFT code", "structure_from": "r²SCAN+D4", "calculation": "the dielectric response", "qualified_as": {"refractive index": "of the electrons alone, at long wavelengths", "birefringence": "of the electrons alone, at long wavelengths; in size"}, "values": {"electronic permittivity": 2.54, "refractive index": 1.59, "birefringence": 0.0674}, "details": {"electronic permittivity": "a mean over directions, with 2.43 along a, 2.55 across it in the plane of a and b, and 2.64 normal to that of the calculated P2_1/c cell", "refractive index": "a mean over directions, with 1.56 along a, 1.6 across it in the plane of a and b, and 1.62 normal to that of the calculated P2_1/c cell"}, "vCPU_hours": 0.55, "longest_run": "Our DFT code, r²SCAN+D4 finite-difference Γ-point phonons with their ground state (28 atoms, 48 k-points): 1.9 min on 16 vCPUs (AMD EPYC)", "time_is_shared_with": ["r²SCAN+D4"]}, {"method": "r²SCAN+D3", "program": "our DFT code", "structure_from": "r²SCAN+D3", "calculation": "the dielectric response", "qualified_as": {"refractive index": "of the electrons alone, at long wavelengths", "birefringence": "of the electrons alone, at long wavelengths; in size"}, "values": {"static permittivity": 6.45, "electronic permittivity": 2.55, "refractive index": 1.6, "birefringence": 0.0668}, "details": {"static permittivity": "a mean over directions, with 5.16 along a, 5.96 across it in the plane of a and b, and 8.24 normal to that of the calculated P2_1/c cell", "electronic permittivity": "a mean over directions, with 2.44 along a, 2.56 across it in the plane of a and b, and 2.65 normal to that of the calculated P2_1/c cell", "refractive index": "a mean over directions, with 1.56 along a, 1.6 across it in the plane of a and b, and 1.63 normal to that of the calculated P2_1/c cell"}, "vCPU_hours": 0.37, "longest_run": "Our DFT code, r²SCAN+D3 DFPT Γ-point phonons, permittivity and Born charges with their ground state (28 atoms, 48 k-points, 48-point k-mesh for the density and further k-points of its own for the field's response): 84 s on 16 vCPUs (Intel Xeon)"}, {"method": "r²SCAN+D4", "program": "our DFT code", "structure_from": "r²SCAN+D4", "calculation": "the dielectric response", "values": {"static permittivity": 6.56}, "details": {"static permittivity": "a mean over directions, with 5.23 along a, 6.05 across it in the plane of a and b, and 8.39 normal to that of the calculated P2_1/c cell"}, "vCPU_hours": 0.55, "longest_run": "Our DFT code, r²SCAN+D4 finite-difference Γ-point phonons with their ground state (28 atoms, 48 k-points): 1.9 min on 16 vCPUs (AMD EPYC)", "time_is_shared_with": ["r²SCAN"]}, {"method": "r²SCAN+rVV10", "program": "our DFT code", "structure_from": "r²SCAN+rVV10", "calculation": "the dielectric response", "values": {"static permittivity": 6.54}, "details": {"static permittivity": "a mean over directions, with 5.22 along a, 6.03 across it in the plane of a and b, and 8.37 normal to that of the calculated P2_1/c cell"}, "vCPU_hours": 1.3, "longest_run": "Our DFT code, r²SCAN+rVV10 finite-difference Γ-point phonons with their ground state (28 atoms, 48 k-points): 4.2 min on 16 vCPUs (AMD EPYC)", "time_is_shared_with": ["r²SCAN"]}], "hybrid functionals": [{"method": "B3LYP", "program": "our DFT code", "structure_from": "B3LYP", "calculation": "the dielectric response", "qualified_as": {"refractive index": "of the electrons alone, at long wavelengths", "birefringence": "of the electrons alone, at long wavelengths; in size"}, "values": {"static permittivity": 6.96, "electronic permittivity": 2.45, "refractive index": 1.57, "birefringence": 0.0748}, "details": {"static permittivity": "a mean over directions, with 5.54 along a, 6.41 across it in the plane of a and b, and 8.93 normal to that of the calculated P2_1/c cell", "electronic permittivity": "a mean over directions, with 2.33 along a, 2.47 across it in the plane of a and b, and 2.56 normal to that of the calculated P2_1/c cell", "refractive index": "a mean over directions, with 1.53 along a, 1.57 across it in the plane of a and b, and 1.6 normal to that of the calculated P2_1/c cell"}, "vCPU_hours": 7.4, "longest_run": "Our DFT code, B3LYP DFPT Γ-point phonons with their ground state (28 atoms, 20 k-points): 23 min on 16 vCPUs (AMD EPYC)"}, {"method": "HSE06", "program": "our DFT code", "structure_from": "HSE06", "calculation": "the dielectric response", "qualified_as": {"refractive index": "of the electrons alone, at long wavelengths", "birefringence": "of the electrons alone, at long wavelengths; in size"}, "values": {"static permittivity": 6.84, "electronic permittivity": 2.48, "refractive index": 1.57, "birefringence": 0.0695}, "details": {"static permittivity": "a mean over directions, with 5.47 along a, 6.3 across it in the plane of a and b, and 8.77 normal to that of the calculated P2_1/c cell", "electronic permittivity": "a mean over directions, with 2.36 along a, 2.49 across it in the plane of a and b, and 2.58 normal to that of the calculated P2_1/c cell", "refractive index": "a mean over directions, with 1.54 along a, 1.58 across it in the plane of a and b, and 1.61 normal to that of the calculated P2_1/c cell"}, "vCPU_hours": 4.0, "longest_run": "Our DFT code, HSE06 DFPT permittivity and Born charges with their ground state (28 atoms, 12 k-points): 7.5 min on 16 vCPUs (AMD EPYC)"}, {"method": "HSE06+D3", "program": "our DFT code", "structure_from": "HSE06+D3", "calculation": "the dielectric response", "qualified_as": {"refractive index": "of the electrons alone, at long wavelengths", "birefringence": "of the electrons alone, at long wavelengths; in size"}, "values": {"static permittivity": 6.38, "electronic permittivity": 2.51, "refractive index": 1.58, "birefringence": 0.067}, "details": {"static permittivity": "a mean over directions, with 5.11 along a, 5.88 across it in the plane of a and b, and 8.15 normal to that of the calculated P2_1/c cell", "electronic permittivity": "a mean over directions, with 2.4 along a, 2.52 across it in the plane of a and b, and 2.61 normal to that of the calculated P2_1/c cell", "refractive index": "a mean over directions, with 1.55 along a, 1.59 across it in the plane of a and b, and 1.61 normal to that of the calculated P2_1/c cell"}, "vCPU_hours": 2.9, "longest_run": "Our DFT code, HSE06+D3 DFPT Γ-point phonons with their ground state (28 atoms, 24 k-points): 6.7 min on 16 vCPUs (AMD EPYC)"}, {"method": "HSEsol", "program": "our DFT code", "structure_from": "HSEsol", "calculation": "the dielectric response", "qualified_as": {"refractive index": "of the electrons alone, at long wavelengths", "birefringence": "of the electrons alone, at long wavelengths; in size"}, "values": {"static permittivity": 6.64, "electronic permittivity": 2.51, "refractive index": 1.58, "birefringence": 0.067}, "details": {"static permittivity": "a mean over directions, with 5.35 along a, 6.14 across it in the plane of a and b, and 8.43 normal to that of the calculated P2_1/c cell", "electronic permittivity": "a mean over directions, with 2.4 along a, 2.52 across it in the plane of a and b, and 2.61 normal to that of the calculated P2_1/c cell", "refractive index": "a mean over directions, with 1.55 along a, 1.59 across it in the plane of a and b, and 1.62 normal to that of the calculated P2_1/c cell"}, "vCPU_hours": 15, "longest_run": "Our DFT code, HSEsol DFPT Γ-point phonons with their ground state (28 atoms, 20 k-points): 50 min on 16 vCPUs (Intel Xeon)"}, {"method": "PBE0", "program": "our DFT code", "structure_from": "PBE0", "calculation": "the dielectric response", "qualified_as": {"refractive index": "of the electrons alone, at long wavelengths", "birefringence": "of the electrons alone, at long wavelengths; in size"}, "values": {"static permittivity": 6.83, "electronic permittivity": 2.48, "refractive index": 1.57, "birefringence": 0.0689}, "details": {"static permittivity": "a mean over directions, with 5.46 along a, 6.28 across it in the plane of a and b, and 8.76 normal to that of the calculated P2_1/c cell", "electronic permittivity": "a mean over directions, with 2.36 along a, 2.49 across it in the plane of a and b, and 2.58 normal to that of the calculated P2_1/c cell", "refractive index": "a mean over directions, with 1.54 along a, 1.58 across it in the plane of a and b, and 1.6 normal to that of the calculated P2_1/c cell"}, "vCPU_hours": 6.6, "longest_run": "Our DFT code, PBE0 DFPT Γ-point phonons with their ground state (28 atoms, 20 k-points): 21 min on 16 vCPUs (AMD EPYC)"}, {"method": "r²SCAN0", "program": "our DFT code", "structure_from": "r²SCAN0", "calculation": "the dielectric response", "qualified_as": {"refractive index": "of the electrons alone, at long wavelengths", "birefringence": "of the electrons alone, at long wavelengths; in size"}, "values": {"static permittivity": 6.44, "electronic permittivity": 2.43, "refractive index": 1.56, "birefringence": 0.0619}, "details": {"static permittivity": "a mean over directions, with 5.19 along a, 5.96 across it in the plane of a and b, and 8.17 normal to that of the calculated P2_1/c cell", "electronic permittivity": "a mean over directions, with 2.33 along a, 2.44 across it in the plane of a and b, and 2.52 normal to that of the calculated P2_1/c cell", "refractive index": "a mean over directions, with 1.53 along a, 1.56 across it in the plane of a and b, and 1.59 normal to that of the calculated P2_1/c cell"}, "vCPU_hours": 7.6, "longest_run": "Our DFT code, r²SCAN0 DFPT Γ-point phonons with their ground state (28 atoms, 20 k-points): 24 min on 16 vCPUs (AMD EPYC)"}, {"method": "r²SCANh", "program": "our DFT code", "structure_from": "r²SCANh", "calculation": "the dielectric response", "qualified_as": {"refractive index": "of the electrons alone, at long wavelengths", "birefringence": "of the electrons alone, at long wavelengths; in size"}, "values": {"static permittivity": 6.55, "electronic permittivity": 2.49, "refractive index": 1.58, "birefringence": 0.0648}, "details": {"static permittivity": "a mean over directions, with 5.25 along a, 6.06 across it in the plane of a and b, and 8.35 normal to that of the calculated P2_1/c cell", "electronic permittivity": "a mean over directions, with 2.38 along a, 2.5 across it in the plane of a and b, and 2.58 normal to that of the calculated P2_1/c cell", "refractive index": "a mean over directions, with 1.54 along a, 1.58 across it in the plane of a and b, and 1.61 normal to that of the calculated P2_1/c cell"}, "vCPU_hours": 21, "longest_run": "Our DFT code, r²SCANh DFPT Γ-point phonons with their ground state (28 atoms, 20 k-points): 73 min on 16 vCPUs (Intel Xeon)"}]}}